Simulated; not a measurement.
{"formula": "C26H28Cl2N4O2RuS2", "space_group": "C2", "property": "band gap", "method": {"name": "HSE06, without phonons or spin–orbit coupling, but for the values that name the coupling", "program": "dft", "known_error": ""}, "notes": ["If this gap lies between the filled and the empty d levels of Ru, excitations within that shell can absorb light far below it.", "HSE06's band edges were sought on its k-mesh, at points where the ground state's bands lie at or near their edges, and where its own levels pointed to a narrower gap. So a place that symmetry doesn't fix is usually taken from those bands, and is only rough.", "Coordinates of k are in the reciprocal axes of the conventional cell."], "values": {"band_gap_eV": 3.01, "gap_type": "indirect", "valence_top_at": "zone-boundary point k = (0, 0, 0.5)", "conduction_bottom_at": "zone-boundary point k = (1, 0, 0)", "least_direct_gap_eV": 3.12, "least_direct_gap_at": "near k = (0.67, 0, −0.17)", "band_gap_with_spin_orbit_eV": 3.0}, "structure": {"cell": {"a": 15.641, "b": 10.202, "c": 8.16, "beta": 94.87}, "sites": [["N", "4c", 0.0313, 0, 0.1653], ["N", "4c", 0.1323, 0.1458, 0.9949], ["H", "4c", 0.0347, 0.7369, 0.1844], ["H", "4c", 0.0508, 0.1618, 0.4154], ["H", "4c", 0.061, 0.5993, 0.6617], ["H", "4c", 0.0692, 0.4895, 0.0399], ["H", "4c", 0.0896, 0.3232, 0.4671], ["H", "4c", 0.1049, 0.0804, 0.6945], ["H", "4c", 0.1013, 0.5046, 0.2558], ["H", "4c", 0.1374, 0.8879, 0.253], ["H", "4c", 0.1465, 0.2176, 0.3355], ["H", "4c", 0.1567, 0.3957, 0.1277], ["H", "4c", 0.1617, 0.6989, 0.029], ["H", "4c", 0.1825, 0.2916, 0.849], ["H", "4c", 0.2011, 0.9428, 0.5401], ["H", "4c", 0.194, 0.4966, 0.8305], ["Ru", "2a", 0, 0.1607, 0], ["C", "4c", 0.016, 0.7825, 0.7528], ["C", "4c", 0.0261, 0.919, 0.7591], ["C", "4c", 0.0696, 0.7048, 0.667], ["C", "4c", 0.0841, 0.2472, 0.3726], ["C", "4c", 0.0948, 0.9755, 0.6855], ["C", "4c", 0.095, 0.4386, 0.1504], ["C", "4c", 0.1136, 0.9698, 0.1769], ["C", "4c", 0.1346, 0.7646, 0.5887], ["C", "4c", 0.149, 0.8987, 0.5999], ["C", "4c", 0.1696, 0.0483, 0.0953], ["C", "4c", 0.1964, 0.212, 0.934], ["C", "4c", 0.2237, 0.661, 0.0037], ["C", "4c", 0.2403, 0.5569, 0.9013], ["O", "4c", 0.0535, 0.379, 0.7419], ["S", "4c", 0.0218, 0.3114, 0.1966], ["Cl", "4c", 0.1983, 0.6706, 0.4685]], "relaxed_in": "r²SCAN+rVV10", "starting_structure": "a measured one from the Crystallography Open Database"}, "ground_state": {"method": "r²SCAN+rVV10", "program": "dft", "energy_above_hull_meV_per_atom": 263, "band_gap_eV": 2.36, "magnetic_order": "none"}, "notes_on_the_results": {"notes": ["The gap with spin–orbit coupling is HSE06's, less the 0.01 eV that the coupling takes from the gap in r²SCAN on this structure.", "The remaining notes are on the crystal's structure and ground state.", "Its volume ends 5% smaller than in the measured structure from which it began. The calculation leaves out thermal and zero-point expansion."]}, "run_times": {"this_property": ["HSE06 single point with band energies (65 atoms, 18 k-points, bands at 6 k-points): 63 s on 32 vCPUs (Intel Xeon).", "r²SCAN single point, 2 runs (65 atoms): 19 s (18 k-points) and 41 s (72 k-points) on 16 vCPUs (Intel Xeon).", "r²SCAN single point with band energies, 2 runs (65 atoms, 18 k-points): 39 s (bands at 17 k-points) and 76 s (bands at 45 k-points) on 16 vCPUs (Intel Xeon).", "r²SCAN+SOC single point with band energies (65 atoms, 18 k-points, with a search for the band edges over many further k-points): 4.3 min on 16 vCPUs (Intel Xeon).", "Together these used 2.5 vCPU-hours.", "Of these, the runs added for a study of the band edges with spin–orbit coupling (methods run: r²SCAN, r²SCAN+SOC) used 1.9 vCPU-hours.", "A calculation may also rest on runs that weren't added for it."]}}